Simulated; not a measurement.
{"formula": "Y2CSe", "space_group": "R3m", "property": "lattice thermal conductivity", "of": {"temperature_K": 600}, "method": {"name": "the phonons' Boltzmann equation with three-phonon, four-phonon and isotope scattering, and wave-like tunnelling between branches, on forces from r²SCAN", "program": "The DFT code, phono3py 4.13 and FourPhonon 1.3, with our own scripts for the force constants", "known_error": "In our test of r²SCAN near 300 K on 44 crystals that are bonded in three dimensions, it lay typically 13% above single crystals' measured values and 50% above polycrystals', and one in ten was off by a factor of 2."}, "notes": ["The crystal is taken as perfectly ordered, and any mixing of its elements on one kind of site, as in a solid solution, would usually lower the conductivity, and greatly if their masses differ widely.", "The conductivity is a mean over directions, for the perfect lattice as it is at 0 K, whether or not that survives to this temperature.", "The force constants were fitted to the forces in 150 randomly displaced supercells, with Born charges found by perturbation theory with r²SCAN.", "The strongest bonds set the cubic forces' share, which says little of a loosely held atom.", "The carriers' medians are weighted by the heat that each mode carries, and that of the free path needn't be the product of the other two. These medians follow whichever modes still carry the heat, so more scattering can raise them.", "Branches are counted from the lowest at each wavevector.", "The phonons' mesh has 3,969 wavevectors, and a listed mode's share of the heat is that of all its equivalent wavevectors together. The modes nearest Γ also stand for the longer waves that the mesh misses, so their shares, and those of the lowest frequencies, depend on the mesh.", "Tunnelling between branches is in the conductivity, and is left out of the shares of the heat and of the medians.", "An element's sites are numbered in the order in which the structure lists them.", "Wavevectors q are in the reciprocal axes of the conventional cell."], "structure": {"cell": {"a": 3.736, "c": 20.142}, "sites": [["Y", "3a", 0, 0, 0], ["Y", "3a", 0, 0, 0.2], ["C", "3a", 0, 0, 0.5989], ["Se", "3a", 0, 0, 0.7677]], "relaxed_in": "r²SCAN", "starting_structure": "a calculated one from the Alexandria database"}, "values": {"conductivity_W_per_m_K": 4.4, "conductivity_by_axis_W_per_m_K": {"a": 4.7, "b": 4.7, "c": 3.9}, "isotopically_pure_conductivity_W_per_m_K": 4.5, "conductivity_in_100_nm_grains_W_per_m_K": 3.6, "conductivity_by_axis_within_one_100_nm_grain_W_per_m_K": {"a": 3.9, "b": 3.9, "c": 3.1}, "frequency_below_which_heat_is_carried_in_100_nm_grains_cm-1": {"50%": 106, "90%": 187}, "percent_of_heat_by_the_lowest_three_branches_in_100_nm_grains": 66, "lattice_thermal_diffusivity_mm2_per_s": 2.2, "isochoric_heat_capacity_MJ_per_m3_K": 1.98, "heat_carriers": {"median_free_path_nm": 12, "median_speed_km_per_s": 3.0, "median_lifetime_ps": 4.0, "percent_of_heat_capacity_that_carries_half_the_heat": 3.1}, "frequency_below_which_heat_is_carried_cm-1": {"50%": 95, "90%": 167}, "percent_of_heat_by_frequency_cm-1": {"0 to 50": 23, "50 to 100": 31, "100 to 150": 30, "150 to 200": 8, "200 to 250": 2, "250 to 300": 0, "300 to 350": 1, "over 350": 4}, "percent_of_heat_by_branch": {"1": 15, "2": 29, "3": 28, "4": 8, "5": 8, "6": 2, "7 to 12": 11}, "modes_that_carry_the_most_heat": [{"branch": 3, "at": "q = (1/21, 0, 0)", "equivalent_wavevectors": 6, "frequency_cm-1": 28, "speed_km_per_s": 5.7, "lifetime_ps": 44, "percent_of_heat": 4.4}, {"branch": 2, "at": "q = (1/21, 0, 0)", "equivalent_wavevectors": 6, "frequency_cm-1": 16, "speed_km_per_s": 3.3, "lifetime_ps": 65, "percent_of_heat": 2.2}, {"branch": 3, "at": "q = (0, 0, 1/3)", "equivalent_wavevectors": 2, "frequency_cm-1": 35, "speed_km_per_s": 6.3, "lifetime_ps": 33, "percent_of_heat": 1.8}, {"branch": 2, "at": "q = (1/21, 0, 1/3)", "equivalent_wavevectors": 6, "frequency_cm-1": 27, "speed_km_per_s": 3.7, "lifetime_ps": 42, "percent_of_heat": 1.8}, {"branch": 2, "at": "q = (0, 1/21, 1/3)", "equivalent_wavevectors": 6, "frequency_cm-1": 27, "speed_km_per_s": 3.7, "lifetime_ps": 38, "percent_of_heat": 1.6}, {"branch": 3, "at": "q = (1/21, 1/21, 0)", "equivalent_wavevectors": 6, "frequency_cm-1": 48, "speed_km_per_s": 5.5, "lifetime_ps": 15, "percent_of_heat": 1.1}, {"branch": 3, "at": "q = (0, 1/21, 1/3)", "equivalent_wavevectors": 6, "frequency_cm-1": 42, "speed_km_per_s": 5.7, "lifetime_ps": 9.0, "percent_of_heat": 0.9}, {"branch": 3, "at": "q = (1/21, 0, 1/3)", "equivalent_wavevectors": 6, "frequency_cm-1": 42, "speed_km_per_s": 5.7, "lifetime_ps": 8.9, "percent_of_heat": 0.9}], "heat_capacity_weighted_anharmonic_linewidth_percent_of_frequency": 3.6, "cubic_forces_at_classical_thermal_displacements_percent_of_harmonic": 19, "four_phonon_percent_of_heat_carrying_phonons_scattering": 11, "tunnelling_percent_of_conductivity": 5}, "ground_state": {"method": "r²SCAN", "program": "dft", "energy_above_hull_meV_per_atom": 72, "magnetic_order": "none"}, "notes_on_the_results": {"notes": ["The conductivity would be 15% higher without four-phonon scattering, and 3% lower in the relaxation-time approximation.", "Our own correction for the longest sound waves, which phono3py's mesh samples poorly, gives 6% of the conductivity.", "The grains' walls are taken to scatter every phonon. The conductivity in grains includes 0.21 W/(m K) of tunnelling, which was calculated again with the walls' scattering added to the modes' widths. The values by axis within one grain include tunnelling.", "Tunnelling isn't calculated again for the mean values without four-phonon scattering and with one isotope of each element, but is held at 0.21 W/(m K).", "By the fitted force constants, the lowest optical mode at Γ is 127 cm⁻¹, moving the atoms mostly perpendicular to c, with 57% of its kinetic energy on Se and 43% on Y (43% on Y2); and the lowest mode of the waves that double the cell, at q = (0, 0, 3/2), is 66 cm⁻¹, moving the atoms mostly perpendicular to c, with 83% of its kinetic energy on Y (59% on Y2 and 24% on Y1) and 11% on Se. A mode can be low because its atoms are heavy, so these shares needn't show which atom is held most loosely.", "A separate calculation of its harmonic spectrum, by frozen waves, found no imaginary mode at its own wavevectors.", "The remaining notes are on the crystal's structure and ground state.", "The crystal lies 72 meV per atom above another structure of this formula, one from Alexandria in space group R-3m.", "At its size, the gap in r²SCAN is typically 20 to 40% too narrow, by our tests, and can be under half the real one."]}, "run_times": {"this_property": ["Drawing of randomly displaced supercells: 1 s on 4 vCPUs (Intel Xeon).", "r²SCAN single point, 148 runs: from 10 s (20 atoms, 12 k-points) to 78 s (32 atoms, 12 k-points) on 4 vCPUs, summing to 71 min.", "r²SCAN single point, 6 runs: from 13 s (28 atoms, 20 k-points) to 25 s (32 atoms, 24 k-points) on 16 vCPUs (Intel Xeon), summing to 2.1 min.", "r²SCAN DFPT permittivity and Born charges with their ground state (4 atoms, 500 k-points, further k-points of its own for the field's response): 40 s on 16 vCPUs (Intel Xeon).", "phono3py and FourPhonon, phonon Boltzmann transport with three-phonon scattering and randomly sampled four-phonon processes, after a fit of force constants to given forces (4 atoms, 3,969 three-phonon q-points): 5.0 min on 16 vCPUs (Intel Xeon).", "Together these used 6.8 vCPU-hours."]}}